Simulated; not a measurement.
{"formula": "SrAg2NpCl8", "space_group": "P-1", "property": "magnetic ground state among collinear orders", "method": {"name": "r²SCAN+rVV10", "program": "dft", "known_error": "On compounds of Ce, Yb and the actinides in our tests, it told rightly whether a magnet has a net moment or is an antiferromagnet in 29 of 41, and gave moments to 30 of 43 that have no magnetic order."}, "notes": ["The moments are spins alone, and a site's is that within a sphere whose radius is about 0.4 of its atom's shortest bond.", "The values with spin–orbit coupling rest on a further run, with no atom moved and the spins started along c. All the others leave it out. A small change in an actinide's spin doesn't show that the coupling matters little.", "A partly filled 5f shell has several states in r²SCAN, and a calculation can end in one that is up to 0.1 eV per atom above the lowest, with another gap and another ranking of the magnetic orders.", "The moments on neptunium are the spins alone, without the orbital moment, which opposes the spin and is usually as large or larger. The real moments on neptunium, and their order, may be quite different, or they may vanish.", "r²SCAN puts the filled 5f levels of neptunium too high and the empty ones too low, so the real gap may be much wider than r²SCAN's, as it was by 1.5 to 2 eV in our tests of three dioxides."], "caution": "Some of these results are doubtful; see the notes after them.", "values": {"magnetic_order": "ferromagnetic", "kind_of_order_is_decided_in_this_method": false, "net_moment_μB_per_formula_unit": 3.0, "magnetisation_T": 0.11, "site_moments_μB": {"Np": 2.86}, "with_spin_orbit": {"sizes_of_spin_moments_μB": {"Np": 2.72}, "net_spin_moment_μB_per_formula_unit": 2.87}, "without_it_on_the_same_k_points": {"sizes_of_spin_moments_μB": {"Np": 2.86}, "net_spin_moment_μB_per_formula_unit": 3.0}, "list_of_orders": [{"order": "spins opposed in all of the Np–Np pairs at 6.41 Å and all at 8.55 Å", "energy_meV_per_magnetic_atom": -0.3}, {"order": "spins opposed in half of the Np–Np pairs at 6.41 Å and none at 8.55 Å", "energy_meV_per_magnetic_atom": -0.1}, {"order": "spins opposed in half of the Np–Np pairs at 6.41 Å and all at 8.55 Å", "energy_meV_per_magnetic_atom": -0.1}, {"order": "spins opposed in none of the Np–Np pairs at 6.41 Å and all at 8.55 Å", "energy_meV_per_magnetic_atom": -0.1}, {"order": "parallel spins", "energy_meV_per_magnetic_atom": 0}]}, "structure": {"cell": {"a": 6.416, "b": 6.413, "c": 8.555, "alpha": 70.53, "beta": 89.52, "gamma": 79.17}, "sites": [["Ag", "2i", 0.5148, 0.2813, 0.2003], ["Sr", "1a", 0, 0, 0], ["Np", "1b", 0, 0, 0.5], ["Cl", "2i", 0.0793, 0.2768, 0.2045], ["Cl", "2i", 0.1305, 0.2292, 0.6673], ["Cl", "2i", 0.3763, 0.7636, 0.5103], ["Cl", "2i", 0.4182, 0.7399, 0.0815]], "relaxed_in": "r²SCAN+rVV10", "starting_structure": "a calculated one from the Alexandria database"}, "ground_state": {"method": "r²SCAN+rVV10", "program": "dft", "energy_above_hull_meV_per_atom": 56}, "notes_on_the_results": {"notes": ["By their coarse meshes of k-points, the list's energies can be several meV off.", "The lowest orders that were compared lie within 1 meV per magnetic atom of each other, so in this method the crystal would order only below about 10 K, if at all, unless other pairs of spins couple more strongly.", "The crystal's relaxation moved far from the starting structure.", "The magnetic order is undecided, since the lowest states are too close to rank with confidence. One of them has opposed spins and no net moment, and the values are for another.", "This is the lowest state found from 13 collinear starts. The list's distances and energies, per Np, are from rougher runs with fewer k-points, on the structure relaxed from parallel spins. With the full k-points, and relaxed only where that promised a gain, the best other state lies 0.1 meV per Np higher. The list leaves out further states, from +0.1 up."]}}